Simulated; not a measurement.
{"formula": "Sr2Y4Sb3N2", "space_group": "I4/mmm", "property": "electric field gradients and quadrupole couplings", "method": {"name": "r²SCAN+rVV10", "program": "dft", "known_error": "In our tests on 74 crystals, 83 quadrupole couplings of various elements lay typically 10% from the measured ones, and within 25% four times in five, though small ones can be far off."}, "notes": ["The gradients are for atoms at rest. Vzz is the tensor's principal value of largest size. A coupling is the size of eQVzz/h, for the isotope's tabulated quadrupole moment Q (Stone, IAEA, INDC(NDS)-0833, 2021). A site's number counts its element's sites in the structure's order.", "Spin–orbit coupling is left out, which can move the gradients at and beside Sb. In our tests it moved some heavy elements' by next to nothing, and Bi's in Bi₂Se₃ by over half."], "caution": "Some of these results are doubtful; see the notes after them.", "structure": {"cell": {"a": 4.724, "c": 25.586}, "sites": [["Sr", "4e", 0, 0, 0.3061], ["Y", "8g", 0, 0.5, 0.082], ["Sb", "2a", 0, 0, 0], ["Sb", "4e", 0, 0, 0.1711], ["N", "4e", 0, 0, 0.4081]], "relaxed_in": "r²SCAN+rVV10", "starting_structure": "a calculated one from the Alexandria database"}, "values": {"sites": {"Sr": {"Vzz_1e21_V_per_m2": -5.67, "asymmetry": 0.0, "isotope": "87Sr", "quadrupole_coupling_size_MHz": 41.8, "highest_NQR_line_MHz": 6.97}, "Y": {"Vzz_1e21_V_per_m2": -19.4, "asymmetry": 0.03}, "Sb1": {"Vzz_1e21_V_per_m2": 5.44, "asymmetry": 0.0, "Vzz_axis": "along c", "isotope": "121Sb", "quadrupole_coupling_size_MHz": 71.4, "highest_NQR_line_MHz": 21.4}, "Sb2": {"Vzz_1e21_V_per_m2": 3.25, "asymmetry": 0.0, "Vzz_axis": "along c (towards a neighbouring Sr)", "isotope": "121Sb", "quadrupole_coupling_size_MHz": 42.7, "highest_NQR_line_MHz": 12.8}, "N": {"Vzz_1e21_V_per_m2": 1.3, "asymmetry": 0.0, "isotope": "14N", "quadrupole_coupling_size_MHz": 0.643, "highest_NQR_line_MHz": 0.482}}}, "ground_state": {"method": "r²SCAN+rVV10", "program": "dft", "energy_above_hull_meV_per_atom": 107, "magnetic_order": "none"}, "notes_on_the_results": {"notes": ["By Löwdin's projections, Sb1's p orbital along the axis of Vzz holds 1.28 electrons, and the two across it 1.38 each on average; Sb2's p orbital along the axis of Vzz holds 1.33 electrons, and the two across it 1.34 each on average. These counts move charge from anions to cations, so they compare only between sites with like neighbours, and to about 0.03 electron. In our tests an imbalance of under 0.2 electron followed the gradient poorly.", "At Sr, Y and N, a coarser mesh of k-points may change the gradient by up to a quarter, or by 0.04 × 10²¹ V/m² where it is small."]}, "run_times": {"this_property": ["r²SCAN+rVV10 single point with electric field gradients (11 atoms, 675 k-points): 11 s on 16 vCPUs (AMD EPYC).", "r²SCAN+rVV10 single point with electric field gradients (11 atoms, 324 k-points): 34 s on 4 vCPUs (Intel Xeon).", "r²SCAN+rVV10 single point (11 atoms, 324 k-points): 49 s on 4 vCPUs (Intel Xeon).", "Together these used 8.5 vCPU-minutes."]}}